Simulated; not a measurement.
{"formula": "C14H26CdN2O14S2", "space_group": "P-1", "property": "effective masses", "method": {"name": "r²SCAN+rVV10 without spin–orbit coupling or phonons, as the bare bands' conductivity masses, averaged over each edge's carriers at 300 K", "program": "The DFT code and BoltzTraP2 26.3.1"}, "notes": ["A carrier's mass is the harmonic mean over directions.", "The distance to the next band is the least at one k-point, among the states within 0.1 eV of the edge.", "Values are capped at 50 mₑ. A heavier mass is only rough, and the interpolation's noise can make it far too light.", "Coordinates of k are in the reciprocal axes of the conventional cell.", "The remaining notes are on the crystal's structure and ground state.", "In a crystal of molecules, the gap in r²SCAN+rVV10 was typically 35 to 45% narrower than by G₀W₀ in our tests."], "values": {"electron_mass_mₑ": 4.3, "electron_masses_by_direction_mₑ": {"at 14° from the normal to the bc plane": 2.0, "at 7° from b": 5.1, "normal to the ab plane": "over 50"}, "electron_density_of_states_mass_mₑ": 5.2, "effective_density_of_conduction_states_at_300_K_per_cm3": 3e+20, "conduction_bottom_at": "zone-boundary point k = (0, 0.5, −0.5)", "distance_to_the_next_conduction_band_eV": 1.14, "hole_mass_mₑ": 3.0, "hole_masses_by_direction_mₑ": {"along a": 1.0, "at 5° from the normal to the ac plane": 33, "normal to the ab plane": "over 50"}, "hole_density_of_states_mass_mₑ": 7.0, "effective_density_of_valence_states_at_300_K_per_cm3": 4.6e+20, "valence_top_at": "zone-boundary point k = (0.5, −0.5, 0)", "distance_to_the_next_valence_band_eV": 0.35}, "structure": {"cell": {"a": 7.694, "b": 7.775, "c": 9.776, "alpha": 91.09, "beta": 101.61, "gamma": 105.75}, "sites": [["N", "2i", 0.072, 0.0484, 0.4708], ["H", "2i", 0.009, 0.1272, 0.2862], ["H", "2i", 0.0593, 0.7358, 0.82], ["H", "2i", 0.0399, 0.6852, 0.14], ["H", "2i", 0.1698, 0.5402, 0.9797], ["H", "2i", 0.1328, 0.6008, 0.5843], ["H", "2i", 0.2073, 0.4986, 0.8377], ["H", "2i", 0.174, 0.5253, 0.3465], ["H", "2i", 0.2356, 0.82, 0.1386], ["H", "2i", 0.2294, 0.0779, 0.6711], ["H", "2i", 0.3241, 0.2825, 0.0857], ["H", "2i", 0.3084, 0.0644, 0.313], ["H", "2i", 0.3779, 0.1614, 0.9798], ["H", "2i", 0.3947, 0.8066, 0.7545], ["Cd", "1a", 0, 0, 0], ["C", "2i", 0.2255, 0.1038, 0.5616], ["C", "2i", 0.2642, 0.6576, 0.5552], ["C", "2i", 0.2857, 0.6152, 0.4221], ["C", "2i", 0.397, 0.1945, 0.5204], ["C", "2i", 0.4212, 0.1568, 0.3861], ["C", "2i", 0.4107, 0.7715, 0.6509], ["C", "2i", 0.4531, 0.69, 0.3842], ["O", "2i", 0.0516, 0.8586, 0.8099], ["O", "2i", 0.1088, 0.8127, 0.1458], ["O", "2i", 0.1144, 0.5316, 0.8799], ["O", "2i", 0.3042, 0.1586, 0.0507], ["O", "2i", 0.3099, 0.4942, 0.1486], ["O", "2i", 0.3523, 0.3961, 0.7809], ["O", "2i", 0.4663, 0.8084, 0.1396], ["S", "2i", 0.4721, 0.6436, 0.2106]], "relaxed_in": "r²SCAN+rVV10", "starting_structure": "a measured one from the Crystallography Open Database"}, "ground_state": {"method": "r²SCAN+rVV10", "program": "dft", "energy_above_hull_meV_per_atom": 177, "magnetic_order": "none"}, "notes_on_the_results": {"notes": ["Electrons, whose edge lies at the zone-boundary point k = (0, 0.5, −0.5): 1.99 mₑ at 14° from the normal to the bc plane, 5.10 at 7° from b and 180 normal to the ab plane, with a harmonic mean of 4.27. Their density-of-states mass, with all bands and valleys, is 5.22 mₑ. At the edge's own wavevector, the next band lies 1.35 eV higher. Among the states within 0.1 eV of the edge, that vertical distance falls to about 1.14 eV.", "Holes, whose edge lies at the zone-boundary point k = (0.5, −0.5, 0): 1.04 mₑ along a, 32.8 at 5° from the normal to the ac plane and 1700 normal to the ab plane, with a harmonic mean of 3.02. Their density-of-states mass, with all bands and valleys, is 7.00 mₑ. At the edge's own wavevector, the next band lies 0.45 eV lower. Among the states within 0.1 eV of the edge, that vertical distance falls to about 0.35 eV.", "The remaining notes are on the crystal's structure and ground state.", "Its volume ends 7% smaller than in the measured structure from which it began. The calculation leaves out thermal and zero-point expansion."], "on_the_method": {"known_error": "We have no test on crystals of molecules or on bands as narrow as its electrons' and holes', whose masses depend strongly on the functional, and whose real carriers often hop as small polarons."}}, "run_times": {"this_property": ["r²SCAN+rVV10 single point with band energies, 5 runs (59 atoms, 18 k-points): from 17 s (bands at 61 k-points) to 57 s (bands at 320 k-points) on 16 vCPUs, summing to 3.1 min.", "BoltzTraP2, band interpolation and Boltzmann transport (59 atoms, 3 bands, 593 irreducible k-points): 6 s on 4 vCPUs (AMD EPYC).", "Together these used 51 vCPU-minutes."]}}